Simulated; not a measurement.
{"formula": "LiCoO2", "space_group": "R-3m", "property": "a first look at the mean thermal expansion and, from orthorhombic up, each axis's", "method": {"name": "quasi-harmonic phonons in a learned potential, starting from the crystal as relaxed in r²SCAN+U (U = 2.3 eV on Co)", "program": "the learned potential PET-OMat", "settings": {"potential": "PET-OMat"}, "run_in": "PET-OMat", "by_quantity": ["bulk modulus: PET-OMat, Reuss's bound at 300 K, on a structure that the potential relaxed and DFT didn't", "Grüneisen parameter: PET-OMat, quasi-harmonic to first order, on a structure that the potential relaxed and DFT didn't, at 300 K", "heat capacity: PET-OMat, quasi-harmonic to first order, at constant pressure, on a structure that the potential relaxed and DFT didn't, at 300 K", "linear thermal expansion: PET-OMat, quasi-harmonic to first order, on a structure that the potential relaxed and DFT didn't, at 300 K; a mean over directions"], "in_general": "The potential, not DFT, relaxes the crystal, whose phonons are calculated with it pulled and pushed. Grüneisen's relation gives the expansion, at the volume of 0 K. A potential's phonons can change erratically with strain. Which axis expands most is often wrong. The potential gives the forces and stresses. Our own scripts relax the crystal and take its compliance and force constants by finite differences, phonopy interpolates those, and the scripts sum over the modes.", "caveats": ["This first-order formula was chosen here over the full quasi-harmonic one because it matched measured expansions better, and this crystal may have been among those compared."]}, "caution": "Some of these results are doubtful; see the notes after them.", "values": {"mean_linear_thermal_expansion_at_300_K_by_a_learned_potential_in_10⁻⁶/K": 15.5, "mean_linear_thermal_expansion_from_300_to_1000_K_by_a_learned_potential_in_10⁻⁶/K": null, "mean_Grüneisen_parameter_at_300_K_by_a_learned_potential": 1.61, "thermal_pressure_coefficient_at_300_K_by_a_learned_potential_in_MPa/K": 6.01, "Reuss_bulk_modulus_at_300_K_by_a_learned_potential_in_GPa": "126.2 (and 135.2 at 0 K without vibrations)", "heat_capacity_at_constant_pressure_at_300_K_by_a_learned_potential_in_J/(K·mol_of_atoms)": 18.9, "thermal_expansion_along_a_at_300_K_by_a_learned_potential_in_10⁻⁶/K": 9.8, "thermal_expansion_along_b_at_300_K_by_a_learned_potential_in_10⁻⁶/K": 9.8, "thermal_expansion_along_c_at_300_K_by_a_learned_potential_in_10⁻⁶/K": 26.9}, "structure": {"cell": {"a": 2.807, "c": 14.002}, "sites": [["Li", "3a", 0, 0, 0], ["Co", "3b", 0, 0, 0.5], ["O", "6c", 0, 0, 0.2398]], "relaxed_in": "r²SCAN+U (U = 2.3 eV on Co)", "starting_structure": "a measured one from the Crystallography Open Database"}, "notes_on_the_results": {"notes": ["Thermal expansion, quasi-harmonic to first order, in the learned potential PET-OMat, which learned PBE. The potential itself relaxed the crystal, to 8.13 Å³ per atom, and every value here is for that structure, which DFT didn't relax. The phonons are on a dense mesh, with the crystal pulled and pushed a little. The axes are those of its cell in R-3m, with a = 2.83 and c = 14.12 Å. The values along them are very unsure: the length of our pulls alone can part two equivalent directions by 10 × 10⁻⁶/K, as it did when hcp Zr was treated as orthorhombic. It leaves out electrons, spins, defects, melting and other changes of phase, and any anharmonicity beyond the modes' shift with strain. PET-OMat learned the oxides and fluorides of Co with a Hubbard U.", "At 300 K the mean linear coefficient is 15.5 × 10⁻⁶/K: 9.8 across c and 26.9 along c. The mean coefficient is 4.8 at 100 K, 12.0 at 200 K, 17.2 at 400 K, 18.0 at 500 K and 18.8 at 700 K. By 1000 K its length along an axis has changed by over 1.7%, beyond which this first-order theory isn't trusted. At face value, and if the crystal stays solid, it gives an average of 18.3 from 300 to 1000 K, which isn't counted as a result. The modes and the stiffness are kept as at 0 K, so a real crystal's coefficient usually rises further when hot.", "At 300 K the coefficient is the mean Grüneisen parameter, 1.61, times the heat capacity, 3.73 J/(K cm³), over three times the bulk modulus, 129.2 GPa by Reuss's bound, all at the volume that zero-point motion gives at 0 K. The first two multiply to the thermal pressure coefficient, by which the pressure rises at fixed volume: 6.01 MPa/K.", "The lowest third of the modes, at 233 cm⁻¹ on average and with 43% of their kinetic energy on Li, have a Grüneisen parameter of 2.12, and add 8.2 × 10⁻⁶/K to the mean coefficient. For the middle third (407 cm⁻¹, 50% on O) those are 1.48 and 4.7, and for the highest (533 cm⁻¹, 83% on O) 1.02 and 2.6.", "If the cell were held, the thermal pressure would grow by 5.68 across c and 6.31 along c, in MPa/K. The compliances that turn that into strain, at the volume of 0 K, are S₁₁ + S₁₂ = 2.72, S₁₃ = −0.89 and S₃₃ = 5.88 per TPa.", "Zero-point motion changes the static crystal's volume by +1.48%, and warming to 300 K by a further +0.73%. That takes the bulk modulus from the static crystal's 135.2 GPa to 126.2. The heat capacity at 300 K is 18.5 J/(K·mol of atoms) at constant volume, and 18.9 at constant pressure."], "on_the_method": {"caveats": ["The phonons are on a dense mesh, with the crystal pulled and pushed a little. The axes are those of its cell in R-3m, with a = 2.83 and c = 14.12 Å. The values along them are very unsure: the length of our pulls alone can part two equivalent directions by 10 × 10⁻⁶/K, as it did when hcp Zr was treated as orthorhombic. It leaves out electrons, spins, defects, melting and other changes of phase, and any anharmonicity beyond the modes' shift with strain."]}}, "run_times": {"this_calculation": ["The learned potential PET-OMat, relaxation (4 atoms): 9 s on 4 vCPUs (AMD EPYC).", "The learned potential PET-OMat, relaxation, and quasi-harmonic phonons in supercells (4-atom unit cell): 31 s on 4 vCPUs (AMD EPYC).", "Together these used 2.7 vCPU-minutes."]}}